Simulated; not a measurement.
{"formula": "Mg8Rh4B", "space_group": "Fd-3m", "property": "plasma frequency and Fermi velocity", "method": {"name": "r²SCAN", "program": "The DFT code and BoltzTraP2 26.3.1", "known_error": "In our tests on 28 metals, its plasma frequencies missed the measured ones by 13% in the median and were mostly too high, most of all in the magnets Fe and FeSn, at 1.7 and 2.6 times the measured."}, "notes": ["BoltzTraP2 interpolated the bands from 2024 irreducible k-points. The sums over the Fermi surface are at 300 K, without spin–orbit coupling. The plasma frequency is Drude's, unscreened. All electrons are taken to have one mean free path λ, which isn't calculated. Correlations that make electrons heavier are left out."], "values": {"plasma_frequency_eV": 3.64, "rms_fermi_velocity_1e5_m_per_s": 4.61, "resistivity_times_mean_free_path_1e-16_ohm_m2": 18.7}, "structure": {"origin_choice": 2, "cell": {"a": 12.148}, "sites": [["Mg", "16c", 0, 0, 0], ["Mg", "48f", 0.4241, 0.125, 0.125], ["Rh", "32e", 0.2205, 0.2205, 0.2205], ["B", "8a", 0.125, 0.125, 0.125]], "relaxed_in": "r²SCAN", "starting_structure": "a calculated one from the Materials Project"}, "ground_state": {"method": "r²SCAN", "program": "dft", "energy_above_hull_meV_per_atom": 0, "magnetic_order": "none"}, "run_times": {"this_property": ["r²SCAN single point with band energies, 16 runs (26 atoms, 5×5×5 k-mesh): from 8 s (bands at 16 k-points) to 77 s (bands at 675 k-points) on 16 vCPUs (AMD EPYC), summing to 11 min.", "BoltzTraP2, band interpolation and Boltzmann transport, 7 runs (26 atoms): from 3 s (12 bands, 16 irreducible k-points) to 70 s (12 bands, 2,024 irreducible k-points) on 4 vCPUs (AMD EPYC), summing to 1.8 min.", "Together these used 3.0 vCPU-hours."]}}